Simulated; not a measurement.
{"formula": "Zr3PdZn8", "space_group": "R3m", "property": "plasma frequency and Fermi velocity", "method": {"name": "r²SCAN", "program": "The DFT code and BoltzTraP2 26.3.1", "known_error": "In our tests on 28 metals, its plasma frequencies missed the measured ones by 13% in the median and were mostly too high, most of all in the magnets Fe and FeSn, at 1.7 and 2.6 times the measured."}, "notes": ["BoltzTraP2 interpolated the bands from 290 irreducible k-points. The sums over the Fermi surface are at 300 K, without spin–orbit coupling. The plasma frequency is Drude's, unscreened. All electrons are taken to have one mean free path λ, which isn't calculated. Correlations that make electrons heavier are left out.", "These are the figures of the magnetic order that is given, and can change much with that order.", "The remaining notes are on the crystal's structure and ground state.", "r²SCAN can give a metal moments that are too large, or that the real one lacks, and can choose the wrong order."], "caution": "The crystal's structure or ground state is in some doubt; see the notes after the results.", "structure": {"cell": {"a": 5.096, "c": 25.276}, "sites": [["Zr", "3a", 0, 0, 0], ["Zr", "3a", 0, 0, 0.1269], ["Zr", "3a", 0, 0, 0.5063], ["Pd", "3a", 0, 0, 0.6251], ["Zn", "3a", 0, 0, 0.3146], ["Zn", "3a", 0, 0, 0.8154], ["Zn", "9b", 0.1662, 0.8338, 0.3979], ["Zn", "9b", 0.1663, 0.8337, 0.8992]], "relaxed_in": "r²SCAN", "starting_structure": "a calculated one from the Alexandria database"}, "values": {"plasma_frequency_eV": 2.07, "rms_fermi_velocity_1e5_m_per_s": 2.77, "resistivity_times_mean_free_path_1e-16_ohm_m2": 35.2, "lowest_plasma_frequency_eV": 1.94, "highest_plasma_frequency_eV": 2.31, "resistivity_times_mean_free_path_along_best_axis_1e-16_ohm_m2": 28.6, "resistivity_times_mean_free_path_along_worst_axis_1e-16_ohm_m2": 39.8, "spin_polarisation_of_current_percent": 9}, "ground_state": {"method": "r²SCAN", "program": "dft", "energy_above_hull_meV_per_atom": 21, "magnetic_order": "ferromagnetic", "kind_of_order_is_decided_in_this_method": false}, "notes_on_the_results": {"notes": ["The plasma frequency is 1.94 eV in the ab plane and 2.31 along c, with a root mean square of 2.07.", "The resistivity times λ is 39.8 × 10⁻¹⁶ Ω m² in the ab plane and 28.6 along c, with a harmonic mean of 35.2.", "The mean plasma frequency is 1.53 eV for the majority spin and 1.40 eV for the minority spin, which add in squares. In these sums the two spins have 0.18 and 0.16 states per eV and atom, with root-mean-square velocities of 2.80 and 2.74 × 10⁵ m/s. With one relaxation time, the current's spin polarisation is 9%, in favour of the majority spin.", "The remaining notes are on the crystal's structure and ground state.", "The magnetic order is undecided, since the lowest states are too close to rank with confidence."]}, "run_times": {"this_property": ["r²SCAN single point with band energies, 5 runs (12 atoms, 512 k-points, spin-polarised): from 26 s (bands at 58 k-points) to 70 s (bands at 320 k-points) on 16 vCPUs (AMD EPYC), summing to 4.2 min.", "BoltzTraP2, band interpolation and Boltzmann transport, 3 runs (12 atoms, 12 bands): from 4 s (58 irreducible k-points) to 5 s (290 irreducible k-points) on 4 vCPUs (Intel Xeon), summing to 13 s.", "Together these used 68 vCPU-minutes."]}}